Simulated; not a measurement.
{"formula": "YPt", "space_group": "Pnma", "property": "relaxed structure and ground state", "method": {"name": "vdW-DF2", "program": "VASP 6.6.1", "in_general": "The crystal is relaxed with density functional theory in VASP, a plane-wave PAW code, using vdW-DF2, a nonlocal van der Waals functional, with spin. DFT starts from a learned potential's guess (PET-MAD or PET-OMat) where that lies near the starting structure, and from the starting structure too where the guess goes far. A few collinear magnetic orders are tried wherever a moment survives, and the relaxation keeps the starting symmetry unless such an order lowers it. All this is at 0 K, for perfectly ordered crystals, without zero-point energy, spin–orbit coupling or a Hubbard U. VASP gives the energies, forces and stresses, and our own optimiser moves the atoms and the cell, with the stress corrected for the finite cutoff."}, "structure": {"cell": {"a": 7.324, "b": 4.578, "c": 5.742}, "sites": [["Y", "4c", 0.1834, 0.25, 0.1455], ["Pt", "4c", 0.0492, 0.25, 0.6652]], "relaxed_in": "vdW-DF2", "starting_structure": "a calculated one from the Materials Project", "before_relaxation": {"space_group": "Pnma", "cell": {"a": 7.046, "b": 4.514, "c": 5.552}, "sites": [["Y", "4c", 0.182, 0.25, 0.1396], ["Pt", "4c", 0.0428, 0.25, 0.6529]]}}, "values": {"volume_Å3_per_atom": 24.06, "density_g_per_cm3": 9.8, "formation_energy_eV_per_atom": -1.459, "band_gap_eV": 0.0, "magnetic_order": "none"}, "notes_on_the_results": {"notes": ["Relaxed YPt: space group Pnma, 8 atoms in the primitive cell, 24.06 Å³ per atom, 9.80 g/cm³", "Neighbours: Y has 7 Pt at 2.93 to 3.22 Å. Pt has 7 Y at 2.93 to 3.22 Å and 2 Pt at 3.06 Å. The shortest Y–Y distance is 3.80 Å.", "Formation energy: −1.459 eV per atom, from hcp Y (space group P6_3/mmc) and fcc Pt (space group Fm-3m).", "Magnetism: no moments. No lower state came from starting with parallel spins.", "Band gap (vdW-DF2): none, so it is a metal. The density of states at the Fermi level, averaged over about 0.1 eV, is 0.64 per eV per atom."]}, "run_times": {"this_calculation": ["VASP, vdW-DF2 single point, 4 runs (8 atoms): from 50 s (24 k-points, spin-polarised, light settings) to 3.0 min (240 k-points) on 16 vCPUs, summing to 7.4 min.", "The learned potential PET-OMat, finite-difference Hessian to precondition DFT's relaxation, 2 runs (8 atoms): 9 to 10 s each on 4 vCPUs (AMD EPYC).", "VASP, vdW-DF2 relaxation, 2 runs (8 atoms): 8.9 min (96 k-points, 6 steps) and 11 min (240 k-points, 4 steps) on 16 vCPUs (AMD EPYC).", "VASP, vdW-DF2 single point with band energies (8 atoms, 240 k-points, bands at 138 k-points): 4.0 min on 16 vCPUs (Intel Xeon).", "Together these used 8.3 vCPU-hours."]}}